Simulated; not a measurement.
{"reaction": "Mg(dmp)2 → Mg(dmp) + dmp", "what": "Loss of dmp from bis(3-dimethylaminopropyl)magnesium as a radical, in the gas", "ligands": {"dmp": "3-dimethylaminopropyl"}, "about": "Each species is calculated as one uncharged molecule in vacuum, in its lowest form found, whatever its form in a real solid, liquid or vapour. Molecules are chosen to fill series, and some have never been made.", "series": ["Loss of dmp from M(dmp)2 as a radical, in the gas", "Loss of X from MgX2 as a radical, in the gas"], "method": {"program": "The DFT code, in Gaussian basis sets, with all electrons and scalar relativity (X2C).", "structures": "Shapes, conformers and spins were searched with the learned potential OrbMol-v2. The lowest few of each spin were then relaxed in PBE0-D3(BJ), which also gave the harmonic vibrations. That used x2c-TZVPPall on C and H, and the energies' basis on other atoms.", "energies": "Single points on those structures, each with a search for lower electronic states, in x2c-TZVPPall (quadruple zeta from K on) with added diffuse functions, and with no counterpoise correction. Open shells are unrestricted, and so is a singlet where that lowers it. Each species has the spin that is lowest in ωB97M-V, which is the main method. ωB97M(2) is a double hybrid.", "CCSD(T)": "On restricted Hartree–Fock orbitals, in x2c-TZVPPall, plus MP2's change on going to x2c-QZVPPall with added diffuse functions. Hf to Hg instead have cc-pwCVTZ-PP and cc-pwCVQZ-PP, with core potentials. The valence is correlated, with any shells just under it, and the rest is frozen. It isn't extrapolated to a complete basis.", "thermal_terms": "An ideal gas at 1 bar, of rigid rotors with PBE0-D3(BJ)'s unscaled harmonic vibrations. The entropy of modes under about 100 cm⁻¹ is damped by Grimme's formula. Only one conformer counts, so entropies and free energies of floppy molecules are rough. All the methods share these terms, and the spin–orbit shift.", "charges_and_bond_orders": "Intrinsic charges and spin populations come from the DFT code's own form of intrinsic atomic orbitals, and bond orders are Wiberg–Mayer indices in similar orbitals.", "spin_orbit_coupling": "Only degenerate radicals' first-order lowering is counted, from their PBE0 orbitals, or for a free atom from the DFT code's built-in PBE atom."}, "check_against_measurements": "This reaction counts as unchecked, as the check had too few cases like it. On 36 measured main-group bond enthalpies (nearly all to H, halogens or alkyls, and none of them to Ga or In), ωB97M-V is off by a mean of 10 kJ/mol (3.1%), and passes the marks that were set beforehand.", "check_of_the_search": "Of 139 random reactions that were searched again, with 2.5 times the effort and other random starts, 0 of 263 species and 2 of 32 saddles came out over 4 kJ/mol lower. The largest fall in a barrier was 41 kJ/mol (13%). The reaction enthalpies moved by a mean of 0.1 kJ/mol (0.04%). That leaves out 1 whose repeat hadn't ended.", "products_less_reactants": {"enthalpy_at_298_K_kJ_per_mol": {"ωB97M-V": 334.3, "PBE0-D3(BJ)": 303.5, "r²SCAN-D4": 292.5, "ωB97M(2)": 323.7, "CCSD(T)": 329.7}, "agreement": "The 5 values agree on its sign. They span 42 kJ/mol, or 13% of ωB97M-V's.", "its_parts_kJ_per_mol": {"ωB97M-V electronic energy": 344.5, "spin–orbit shift": 0.0, "PBE0-D3(BJ) zero-point energy": -12.7, "heating to 298 K": 2.5}, "PBE0-D3(BJ)_entropy_at_298_K_J_per_mol_K": 222, "ωB97M-V_Gibbs_energy_at_1_bar_kJ_per_mol": {"298 K": 268, "500 K": 221, "700 K": 175}, "D3(BJ)_dispersion's_part_of_PBE0's_value_kJ_per_mol": 25.9}, "the_broken_bond_in_PBE0-D3(BJ)": {"ligand": "dmp", "binds": "by 2 of its 2 possible donor atoms", "distances_Å": {"Mg–C": 2.147, "Mg–N": 2.266}, "sum_of_those_bonds'_orders": 0.46, "ligand's_intrinsic_charge_e": -0.72, "ligand's_Bader_charge_e": -0.81, "electronic_energy_to_part_the_unrelaxed_fragments_kJ_per_mol": 366, "their_relaxation_afterwards_kJ_per_mol": {"the rest": -1, "the ligand": -52}}, "ceilings_on_the_rate": {"method": "A rough ceiling, as no path was searched: the equilibrium constant, times the rate at which the two products would rejoin if every collision of hard spheres 5 Å across did so, and at most kT/h. A barrier to rejoining, a change of spin or the need to line up makes the real rate lower, perhaps by powers of ten. It's the forward rate alone, in the high-pressure limit, so a small molecule at a reactor's pressure can be far slower, and a surface far faster. The rates aren't checked against measurements, and an error of 10 kJ/mol changes one 8-fold at 300 °C. The methods share their entropies, whose error can be tenfold too, and isn't in the spread.", "200 °C": {"log10_of_the_rate_per_s": {"ωB97M-V": -15.4, "PBE0-D3(BJ)": -12.0, "r²SCAN-D4": -10.8, "ωB97M(2)": -14.2, "CCSD(T)": -14.9}, "spread_across_methods_in_powers_of_ten": 4.6, "in_ωB97M-V": {"set_by": "the products' parting", "ΔH_kJ_per_mol": 333, "log10_of_the_prefactor_of_exp(−ΔH/RT)_per_s": 21.4}}, "300 °C": {"log10_of_the_rate_per_s": {"ωB97M-V": -8.9, "PBE0-D3(BJ)": -6.1, "r²SCAN-D4": -5.1, "ωB97M(2)": -8.0, "CCSD(T)": -8.5}, "spread_across_methods_in_powers_of_ten": 3.8, "in_ωB97M-V": {"set_by": "the products' parting", "ΔH_kJ_per_mol": 332, "log10_of_the_prefactor_of_exp(−ΔH/RT)_per_s": 21.4}}, "400 °C": {"log10_of_the_rate_per_s": {"ωB97M-V": -4.4, "PBE0-D3(BJ)": -2.0, "r²SCAN-D4": -1.2, "ωB97M(2)": -3.6, "CCSD(T)": -4.0}, "spread_across_methods_in_powers_of_ten": 3.2, "in_ωB97M-V": {"set_by": "the products' parting", "ΔH_kJ_per_mol": 331, "log10_of_the_prefactor_of_exp(−ΔH/RT)_per_s": 21.3}}}, "species": [{"species": "Mg(dmp)2", "name": "bis(3-dimethylaminopropyl)magnesium", "formula": "C10H24MgN2", "spin": "singlet", "starts_relaxed": {"by the learned potential": 32, "by DFT, until clearly higher": 1}, "in_PBE0-D3(BJ)": {"bonds_to_the_centre": [{"ligand": "dmp", "count": 1, "binds": "by 2 of its 2 possible donor atoms", "distances_Å": {"Mg–C": 2.149, "Mg–N": 2.255}, "sum_of_those_bonds'_orders": 0.46, "ligand's_intrinsic_charge_e": -0.72}, {"ligand": "dmp", "count": 1, "binds": "by 2 of its 2 possible donor atoms", "distances_Å": {"Mg–C": 2.147, "Mg–N": 2.266}, "sum_of_those_bonds'_orders": 0.46, "ligand's_intrinsic_charge_e": -0.72}], "angles_degrees": {"C–Mg–C": [154], "C–Mg–N": [84, 85, 109, 110], "N–Mg–N": [114]}, "centre's_charge_e": {"intrinsic": 1.44, "Bader": 1.63}, "dipole_moment_D": 3.63, "highest_filled_level_eV": -4.99, "orbital_gap_eV": 4.63, "zero_point_energy_kJ_per_mol": 876.6, "entropy_at_298_K_J_per_mol_K": 533, "strongest_harmonic_infrared_bands_[cm⁻¹,km/mol]": [[2982, 204], [2994, 308], [2998, 89], [3059, 84], [3074, 109]], "atoms_Å": "Mg 0.000 0.000 0.000; C -0.972 -1.242 -1.459; C 0.133 -2.086 -2.098; C 1.224 -2.458 -1.102; N 1.803 -1.287 -0.423; C 2.685 -1.697 0.656; C 2.544 -0.448 -1.359; H -1.571 -0.761 -2.238; H -1.668 -1.913 -0.934; H 0.587 -1.545 -2.934; H -0.221 -3.031 -2.534; H 0.789 -3.090 -0.320; H 2.027 -3.041 -1.581; H 3.557 -2.252 0.279; H 2.147 -2.342 1.351; H 3.042 -0.818 1.195; H 2.971 0.400 -0.824; H 1.879 -0.060 -2.131; H 3.350 -1.013 -1.847; C 0.629 1.887 0.808; C 0.365 1.756 2.309; C -0.939 1.019 2.582; N -0.947 -0.348 2.029; C -2.309 -0.850 1.918; C -0.164 -1.248 2.863; H 1.670 2.182 0.636; H 0.025 2.714 0.412; H 0.299 2.716 2.842; H 1.187 1.220 2.798; H -1.179 0.980 3.656; H -1.751 1.564 2.090; H -2.884 -0.216 1.242; H -2.812 -0.873 2.895; H -2.299 -1.859 1.504; H -0.143 -2.242 2.413; H -0.593 -1.334 3.872; H 0.858 -0.885 2.955"}}, {"species": "Mg(dmp)", "name": "(3-dimethylaminopropyl)magnesium", "formula": "C5H12MgN", "spin": "doublet", "⟨S²⟩_in_ωB97M-V": 0.752, "starts_relaxed": {"by the learned potential": 24, "by DFT, until clearly higher": 1}, "in_PBE0-D3(BJ)": {"bonds_to_the_centre": [{"ligand": "dmp", "count": 1, "binds": "by 2 of its 2 possible donor atoms", "distances_Å": {"Mg–C": 2.142, "Mg–N": 2.27}, "sum_of_those_bonds'_orders": 0.53, "ligand's_intrinsic_charge_e": -0.76}], "angles_degrees": {"C–Mg–N": [85]}, "centre's_charge_e": {"intrinsic": 0.76, "Bader": 0.8}, "centre's_intrinsic_spin_population": 0.73, "dipole_moment_D": 3.69, "highest_filled_level_eV": -3.8, "orbital_gap_eV": 2.56, "zero_point_energy_kJ_per_mol": 437.3, "entropy_at_298_K_J_per_mol_K": 386, "strongest_harmonic_infrared_bands_[cm⁻¹,km/mol]": [[1498, 34], [2999, 223], [3019, 51], [3073, 29], [3097, 58]], "atoms_Å": "Mg 0.000 0.000 0.000; C 1.656 0.695 -1.168; C 2.529 -0.533 -1.410; C 2.553 -1.465 -0.205; N 1.209 -1.910 0.201; C 1.243 -2.521 1.522; C 0.651 -2.850 -0.763; H 2.204 1.433 -0.569; H 1.400 1.191 -2.107; H 2.175 -1.086 -2.286; H 3.577 -0.288 -1.634; H 2.976 -0.924 0.647; H 3.192 -2.343 -0.383; H 0.235 -2.810 1.822; H 1.627 -1.806 2.251; H 1.885 -3.413 1.538; H 0.569 -2.383 -1.745; H -0.347 -3.153 -0.443; H 1.280 -3.746 -0.857"}}, {"species": "dmp", "name": "3-dimethylaminopropyl radical", "formula": "C5H12N", "smiles": "[CH2]CCN(C)C", "spin": "doublet", "⟨S²⟩_in_ωB97M-V": 0.753}], "run_times": ["search over shapes, conformers and spins, with the learned potential OrbMol-v2, 3 runs (18 to 37 atoms): 28 to 280 s each on 4 vCPUs (AMD EPYC).", "PBE0-D3(BJ) relaxations and vibrations, in the DFT code (37 atoms): 305 s on 16 vCPUs (AMD EPYC).", "single points in four functionals, with PBE0's charges and bond orders, in the DFT code (37 atoms): 236 s on 16 vCPUs (AMD EPYC).", "PBE0-D3(BJ) relaxations and vibrations, in the DFT code, 2 runs (18 to 19 atoms): 72 to 147 s each on 8 vCPUs (AMD EPYC).", "single points in four functionals, with PBE0's charges and bond orders, in the DFT code, 2 runs (18 to 19 atoms): 45 to 135 s each on 8 vCPUs (AMD EPYC).", "CCSD(T) in a triple-zeta basis, and MP2 in a quadruple-zeta one, in the DFT code (37 atoms): 66 s on one H200.", "CCSD(T) in a triple-zeta basis, and MP2 in a quadruple-zeta one, in the DFT code, in which at least one calculation stopped for want of memory (19 atoms): 128 s on 16 vCPUs (AMD EPYC).", "CCSD(T) in a triple-zeta basis, and MP2 in a quadruple-zeta one, in the DFT code (19 atoms): 839 s on 32 vCPUs (AMD EPYC).", "CCSD(T) in a triple-zeta basis, and MP2 in a quadruple-zeta one, in the DFT code (18 atoms): 506 s on 16 vCPUs (AMD EPYC).", "PBE0-D3(BJ) single points of the two unrelaxed fragments, in the DFT code (19 atoms): 12 s on 8 vCPUs (AMD EPYC)."]}